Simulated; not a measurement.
{"formula": "Mg3PdGa12", "space_group": "P4/mmm", "property": "relaxed structure and formation energy", "method": {"name": "r²SCAN", "program": "dft", "known_error": "On alloys and other crystals with few anions or none in our tests, it missed measured formation enthalpies by 0.05 eV per atom and volumes by 1.5% on average. Its competing phases and elements may have used any of our builds. Put on one zero, their energies agreed within 0.13 meV per atom in nine of ten, but about one magnetic run in fifty ended in another state."}, "notes": ["A learned potential took the relaxation's first steps, and DFT finished it. No distortion of lower symmetry was looked for, except any that an order of spins or orbitals brings, so the crystal may be unstable against one.", "The hull is built from a list of measured and predicted phases of these elements, in the same method. Most of those were relaxed by a learned potential and then loosely by DFT, which in a few left the potential's cell as it was.", "In our tests the cohesive energies of 22 transition metals missed by 0.4 eV per atom on average, and a compound carries its elements' errors in proportion.", "The states at the Fermi level are averaged over about 0.1 eV.", "A label such as Mg1 counts that element's sites, in the structure's order.", "The formation energy is relative to hcp Mg, fcc Pd (ferromagnetic in r²SCAN, unlike the real metal; the moments lower that metal by about 10 meV per Pd atom) and α-Ga.", "Our list of phases has no other structure of this formula, so none was compared."], "values": {"formation_energy_eV_per_atom": -0.066, "energy_above_hull_meV_per_atom": 113, "cohesive_energy_eV_per_atom": 2.77, "band_gap_eV": 0.0, "states_at_fermi_level_per_eV_per_atom": 0.38, "unenhanced_sommerfeld_coefficient_mJ_per_K2_per_mol_of_atoms": 0.89, "density_g_per_cm3": 6.09, "volume_Å3_per_atom": 17.32, "magnetic_order": "none", "dimensions_of_bonding": 3, "is_polar": false, "nearest_neighbours_Å": {"Ga–Ga": 2.78, "Pd–Ga": 2.78, "Mg–Ga": 2.91}, "neighbours": {"Mg1 and Mg2": "12 Ga at 2.91 to 2.96 Å [cuboctahedron]", "Pd": "12 Ga (8 at 2.78 and 4 at 2.91 Å) [cuboctahedron]", "Ga1 and Ga3": "4 Mg at 2.91 Å and 8 Ga at 2.93 to 2.95 Å [cuboctahedron]", "Ga2": "8 Ga at 2.78 Å and 4 Pd at 2.91 Å [cuboctahedron]", "Ga4": "8 Ga (4 at 2.91, 2 at 2.93 and 2 at 2.95 Å) and 4 Mg (2 at 2.93 and 2 at 2.94 Å) [cuboctahedron]", "Ga5": "2 Pd at 2.78 Å, 8 Ga (2 at 2.78, 4 at 2.91 and 2 at 2.95 Å) and 2 Mg at 2.96 Å [cuboctahedron]"}, "lowest_mixture_of_other_formulas": [{"formula": "Mg2Ga5", "space_group": "I4/mmm", "share_of_atoms": 0.438, "formation_energy_eV_per_atom": -0.137, "structure_is_from": "the Materials Project"}, {"formula": "Ga", "share_of_atoms": 0.312}, {"formula": "MgPdGa2", "space_group": "Cmcm", "share_of_atoms": 0.25, "formation_energy_eV_per_atom": -0.476, "structure_is_from": "OQMD"}], "energy_above_that_mixture_meV_per_atom": 113}, "structure": {"cell": {"a": 4.109, "c": 16.421}, "sites": [["Mg", "1a", 0, 0, 0], ["Mg", "2g", 0, 0, 0.2556], ["Pd", "1b", 0, 0, 0.5], ["Ga", "1c", 0.5, 0.5, 0], ["Ga", "1d", 0.5, 0.5, 0.5], ["Ga", "2h", 0.5, 0.5, 0.2565], ["Ga", "4i", 0, 0.5, 0.1275], ["Ga", "4i", 0, 0.5, 0.3857]], "relaxed_in": "r²SCAN", "before_relaxation": {"source": "a calculated one from the Alexandria database", "space_group": "P4/mmm", "cell": {"a": 4.196, "c": 16.522}, "sites": [["Mg", "1a", 0, 0, 0], ["Mg", "2g", 0, 0, 0.2555], ["Pd", "1b", 0, 0, 0.5], ["Ga", "1c", 0.5, 0.5, 0], ["Ga", "1d", 0.5, 0.5, 0.5], ["Ga", "2h", 0.5, 0.5, 0.2553], ["Ga", "4i", 0, 0.5, 0.1275], ["Ga", "4i", 0, 0.5, 0.3864]]}}, "notes_on_the_results": {"notes": ["No moments survive from a start with parallel spins."]}, "run_times": {"relaxation_and_ground_state": ["The learned potential PET-MAD, first guess at the structure, which DFT may not use (16 atoms): 12 s on 4 vCPUs (AMD EPYC).", "r²SCAN single point, 3 runs (16 atoms): from 16 s (32 k-points, spin-polarised) to 43 s (144 k-points, spin-polarised, light settings) on 4 vCPUs (Intel Xeon), summing to 84 s.", "r²SCAN single point (16 atoms, 768 k-points): 22 s on 16 vCPUs (Intel Xeon).", "r²SCAN relaxation, 2 runs (16 atoms): 24 s (243 k-points, 5 steps) and 30 s (768 k-points, 4 steps) on 16 vCPUs (Intel Xeon).", "r²SCAN single point with band energies (16 atoms, 196 k-points, bands at 103 k-points): 22 s on 16 vCPUs (Intel Xeon).", "Together these used 33 vCPU-minutes."]}}